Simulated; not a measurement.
{"formula": "CoRu2B2", "space_group": "P4/mbm", "property": "Bader charges", "method": {"name": "r²SCAN, with Bader's analysis of the density", "program": "our DFT code", "known_error": "In our tests on over 100 crystals, our DFT code's and VASP's mean charges of an element differed by 0.01 e in the median, and by about 0.3 e at most, in perchlorates, where our DFT code's match a calculation with all the electrons."}, "notes": ["A Bader charge is not an oxidation state: in a salt it's usually smaller, and in an alloy it also counts how the atoms share the space.", "Our own script averages the atoms' charges, and gives any maximum of the density on a bond between two like atoms of a non-metal or metalloid to those atoms.", "Electrons between the atoms, as in an electride, count as an atom's unless the density has a maximum there.", "The remaining notes are on the crystal's structure and ground state.", "r²SCAN puts the magnetic metals Cr, Fe and Co too low in energy beside many of their compounds, so one that has been made can seem unstable, most of all where that element is among its competing phases.", "r²SCAN can give a metal moments that are too large, or that the real one lacks, and can choose the wrong order."], "values": {"mean_charges_e": {"Co": 0.19, "Ru": 0.15, "B": -0.24}, "mean_basin_volumes_Å3": {"Co": 9.1, "Ru": 12.6, "B": 6.9}}, "structure": {"cell": {"a": 5.317, "c": 3.405}, "sites": [["Co", "2a", 0, 0, 0], ["Ru", "4h", 0.1784, 0.6784, 0.5], ["B", "4g", 0.3767, 0.8767, 0]], "relaxed_in": "r²SCAN", "starting_structure": "a calculated one from the Alexandria database"}, "ground_state": {"method": "r²SCAN", "program": "our DFT code", "energy_above_hull_meV_per_atom": 103, "magnetic_order": "antiferromagnetic"}, "run_times": {"this_property": ["Our DFT code, r²SCAN single point with Bader charges (20 atoms, 490 k-points, spin-polarised): 37 s on 16 vCPUs (AMD EPYC)."]}}